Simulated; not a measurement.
{"formula": "C17H16O4S2", "space_group": "C2/c", "property": "refractive index and optical absorption", "method": {"name": "r²SCAN+rVV10 by independent particles, moved to HSE06's gap, without excitons, local fields, phonons or spin–orbit coupling", "program": "dft", "known_error": "In our tests on three crystals of molecules or rare-gas atoms the refractive index was 6 to 9% too high, partly because their relaxed cells are denser than the measured ones."}, "notes": ["Local fields, which are strong in a molecule or a molecular ion, would lower the index most along its bonds, and can halve the birefringence, though they hardly changed a carbonate's.", "The onsets rest on HSE06's gap, which is too narrow in such crystals, and leave out excitons, which lower a real edge and so take back much of that error, or reverse it. In our two tests, that gap lay 0.3 and 0.4 eV above the measured edge of absorption.", "Coordinates of k are in the reciprocal axes of the conventional cell.", "The remaining notes are on the crystal's structure and ground state.", "In a crystal of molecules, the gap in r²SCAN+rVV10 was typically 35 to 45% narrower than by G₀W₀ in our tests."], "structure": {"cell": {"a": 15.361, "b": 11.759, "c": 8.66, "beta": 105.41}, "sites": [["C", "4e", 0, 0.0784, 0.25], ["C", "8f", 0.042, 0.1956, 0.9976], ["C", "8f", 0.0524, 0.304, 0.9582], ["C", "8f", 0.1162, 0.3463, 0.8751], ["C", "8f", 0.1174, 0.4633, 0.8443], ["C", "8f", 0.1743, 0.2748, 0.8191], ["C", "8f", 0.1747, 0.4923, 0.26], ["C", "8f", 0.2308, 0.3192, 0.7334], ["C", "8f", 0.2311, 0.4356, 0.7037], ["H", "8f", 0.0072, 0.3667, 0.9872], ["H", "8f", 0.0532, 0.0247, 0.2263], ["H", "8f", 0.0818, 0.1237, 0.9774], ["H", "8f", 0.0731, 0.4802, 0.387], ["H", "8f", 0.1737, 0.1838, 0.8388], ["H", "8f", 0.1742, 0.4017, 0.2376], ["H", "8f", 0.226, 0.0309, 0.3669], ["H", "8f", 0.2265, 0.2363, 0.3141], ["O", "8f", 0.0923, 0.2581, 0.3887], ["O", "8f", 0.1022, 0.0743, 0.536], ["S", "8f", 0.0485, 0.1581, 0.4284]], "relaxed_in": "r²SCAN+rVV10", "starting_structure": "a measured one from the Crystallography Open Database"}, "values": {"refractive_index_at_long_wavelengths": 1.85, "electronic_permittivity": 3.41, "refractive_index_at_589_nm": 1.92, "refractive_index_at_589_nm_by_polarisation": {"at 48° from c": 1.6, "along b": 2.03, "at 32° from a": 2.1}, "birefringence_at_long_wavelengths": 0.413, "birefringence_at_589_nm": 0.508, "abbe_number": 14, "onset_of_direct_absorption_at_1_per_μm_eV": 3.66, "onset_above_band_gap_eV": 0.04, "onset_of_direct_absorption_at_10_per_μm_eV": 3.87, "direct_absorption_at_589_nm_per_μm": 0, "efficiency_of_an_ideal_solar_cell_0.5_μm_thick_by_direct_absorption_percent": 0.7}, "ground_state": {"method": "r²SCAN+rVV10", "program": "dft", "energy_above_hull_meV_per_atom": 240, "magnetic_order": "none"}, "notes_on_the_results": {"notes": ["Every transition is moved up by 0.70 eV, which makes the least direct gap 3.66 eV, as in HSE06. The band gap in HSE06 is 3.62 eV, and without phonons nothing is absorbed between the two.", "The transition across r²SCAN+rVV10's least direct gap, at a point near k = (0.02, 0.31, 0), is weak: its Kane energy 2|p|²/m is 0.37 eV, as a mean over polarisations. The first transition at that point whose mean Kane energy is 1 eV or more lies 0.60 eV higher.", "Some polarisation reaches 1 per μm at 3.66 eV, and at 4.09 eV all of them do, a spread of 0.43 eV. The first polarisation lies along b and the last at 48° from c, 90° apart.", "Up to 11 eV, the mean ε₂, smoothed by 0.1 eV, has peaks of 6.3 at 4.2 eV, 2.3 at 5.8 eV, 1.2 at 8.0 eV and 2.2 at 9.8 eV."]}, "run_times": {"this_property": ["HSE06 single point with band energies (78 atoms, 12 k-points, bands at 5 k-points): 43 s on 32 vCPUs (Intel Xeon).", "r²SCAN+rVV10 single point with independent-particle optics (78 atoms, 30 k-points, 305 bands, k·p interpolation between the k-points): 48 s on 16 vCPUs (AMD EPYC).", "r²SCAN+rVV10 single point with independent-particle optics (78 atoms, 30 k-points, 1 k-point for the optics, 108 empty bands): 43 s on 16 vCPUs (AMD EPYC).", "Together these used 47 vCPU-minutes."]}}